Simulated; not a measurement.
{"formula": "LaMgNiSn2", "space_group": "P4/nmm", "property": "optical response and colour of a metal", "method": {"name": "r²SCAN", "program": "dft", "known_error": "In our tests on 21 metals, its reflectance near 633 nm missed the measured one by 4 percentage points in the median, but by 19 to 28 in copper, TiN and AuAl₂, and in an earlier test by 38 in VN."}, "notes": ["The spectrum is that of independent particles, without local fields or spin–orbit coupling. The free electrons' damping isn't calculated, but taken as 0.1 eV. The transitions between bands are smeared by 0.1 eV, and their lifetimes, which would smooth peaks and dips, are left out.", "A reflectance is a flat surface's at normal incidence, and the colour is that of its mirror reflection in daylight. They and ε are means over polarisations. The film is free-standing and has that mean ε, and the sunlight is AM1.5G. The sphere is far smaller than the wavelength, and a value for a range is a mean over photon energy. The dip is the lowest clear local minimum from 390 to 750 nm, and its place is only rough.", "r²SCAN misplaces the f levels of La, so the transitions from or to them are unreliable.", "The lowest plasmon is taken as the first energy at which ε₁ rises through zero with an ε₂ under 2, or under 5 if that zero is sharp. The strongest peak of energy loss can lie far higher. Over 8 eV ε₁ often grazes zero, so the plasmon can be many eV wide, and another zero could have counted. Its energy hasn't been tested against measurement."], "values": {"unscreened_plasma_energy_of_free_electrons_eV": 3.55, "least_unscreened_plasma_energy_over_polarisations_eV": 1.84, "polarisation_of_plasmon_and_onset": "across c", "lowest_plasmon_eV": 13.11, "interband_onset_eV": null, "reflectance_percent": {"450 nm": 46, "550 nm": 50, "633 nm": 52, "650 nm": 52}, "permittivity_at_633_nm": {"ε1": 1.8, "ε2": 20}, "dip_in_reflectance": {"wavelength_nm": 470, "reflectance_percent": 45}, "interband_ε2": {"0.5 eV": 33, "0.75 eV": 25, "1 eV": 21, "1.25 eV": 21, "1.5 eV": 21, "2 eV": 20, "3 eV": 14, "5 eV": 7.9}, "colour_CIELAB": {"L*": 76, "a*": 1, "b*": 5, "C*": 5}, "sunlight_absorbed_by_an_opaque_piece_percent": 47, "daylight_through_a_10_nm_film_percent": 26, "width_of_hyperbolic_range_eV": 0.0, "absorption_of_a_small_sphere_in_water_um2_per_um3": {"400 to 700 nm": 15, "700 to 1350 nm": 5.7}, "mean_interband_ε2_from_800_to_2500_nm": 23}, "structure": {"origin_choice": 2, "cell": {"a": 4.548, "c": 11.197}, "sites": [["La", "2c", 0.25, 0.25, 0.2751], ["Mg", "2a", 0.75, 0.25, 0], ["Ni", "2c", 0.25, 0.25, 0.6103], ["Sn", "2b", 0.75, 0.25, 0.5], ["Sn", "2c", 0.25, 0.25, 0.8355]], "relaxed_in": "r²SCAN", "starting_structure": "a guess, made by putting other elements into another crystal's structure, and relaxing or resizing it with learned potentials"}, "ground_state": {"method": "r²SCAN", "program": "dft", "energy_above_hull_meV_per_atom": 0, "magnetic_order": "none"}, "notes_on_the_results": {"notes": ["The free electrons' plasma energy is 3.55 eV (4.1 across c and 1.8 along c). The plasmon is given for light polarised across c, where the crystal conducts best. That polarisation's ε₁ first rises through zero at 1.00 eV, but with an ε₂ of 15 that is too damped to count as a plasmon. The lowest zero that is sharp, or has little loss, is the plasmon at 13.11 eV.", "For light polarised across c, the ε₂ of the transitions between bands is already over 1 at 0.3 eV, the lowest energy that is looked at, so no onset is given. A clear window, in which it stays under 1 just above the plasmon, is looked for only where the plasmon lies under 5 eV.", "At 633 nm, by axis, ε is 3.3 + 19i across c and −1.2 + 22i along c. Depending on the polarisation, it reflects 50% across c and 56% along c, a contrast of 6 points.", "The absorption of a small sphere of it in water has no strong, clear peak between 0.5 and 5 eV, but rises to 65 μm² per μm³ by 5 eV. The sphere's plasmon needs ε₁ near −3.5 and a small ε₂.", "From 0.3 eV, the lowest energy that is looked at, to 0.99 eV, ε₁ is negative for one polarisation and positive for another, and that is the widest of several such stretches. But to count as hyperbolic it has to be larger in size than ε₂ in both, and no such range is 0.05 eV wide. Within that stretch it comes nearest at 0.68 eV, where ε is −21 + 20i across c and 14 + 48i along c."]}, "run_times": {"this_property": ["r²SCAN single point with independent-particle optics (10 atoms, 256 k-points, 100 empty bands, k·p interpolation between the k-points): 35 min on 4 vCPUs (AMD EPYC)."]}}